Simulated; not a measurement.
{"formula": "Na3InCl6", "space_group": "P-31c", "property": "surface energy and band edges", "of": {"face": "(0 0 0 1)", "termination": "Na, with 3 Cl at 1.11 Å beneath it as cut"}, "method": {"name": "r²SCAN+rVV10 on a slab, with HSE06 for the band edges that are marked so", "program": "dft", "known_error": "In our tests on ten faces, ionisation energies were on average 0.4 eV off in HSE06 and 0.8 in r²SCAN, and up to 1.1 and 1.7 too low (MgO), and seven faces' affinities 0.3 and 0.4 eV off on average, and up to 0.9 and 1.2; the surface energy is untested."}, "notes": ["The band edges are the crystal's own, and leave out the face's states in the gap.", "The cut breaks 14.9 Na–Cl (2.88 Å) bonds per nm², for the two new faces together.", "The slab is bare and stoichiometric. A learned potential (PET-OMat) chose its cut and starting positions, from which r²SCAN+rVV10 relaxed it, with its middle held. A reconstruction may have been missed.", "The remaining notes are on the crystal's structure and ground state.", "The gap of a halide in r²SCAN+rVV10 is typically 25 to 35% too narrow, by our tests."], "caution": "Some of these results are doubtful; see the notes after them.", "structure": {"cell": {"a": 6.825, "c": 12.326}, "sites": [["Na", "2a", 0, 0, 0.25], ["Na", "4f", "1/3", "2/3", 0.5377], ["In", "2c", "1/3", "2/3", 0.25], ["Cl", "12i", 0.0444, 0.3608, 0.1279]], "relaxed_in": "r²SCAN+rVV10", "starting_structure": "a calculated one from the Materials Project", "slab": {"atoms": 40, "thickness_A": 24.7, "surface_cell": {"a": 6.83, "b": 6.83, "gamma": 120.0}}}, "values": {"surface_energy_J_per_m2": 0.21, "ionisation_energy_eV": 9.22, "electron_affinity_eV": 4.67, "ionisation_energy_hse06_eV": 9.8, "electron_affinity_hse06_eV": 4.41, "gap_at_face_eV": 3.98, "filled_surface_states_above_valence_top_eV": 0.57, "tensile_surface_stress_averaged_over_directions_N_per_m": -0.1, "outer_atoms_move_out_from_slab_middle_A": {"Na": -1.88}}, "ground_state": {"method": "r²SCAN+rVV10", "program": "dft", "energy_above_hull_meV_per_atom": 0, "magnetic_order": "none"}, "notes_on_the_results": {"notes": ["Relaxing moves Na atoms by up to 1.9 Å, so the values are of a face that has rearranged, and may no longer end as it was cut."]}, "run_times": {"this_property": ["The learned potential PET-OMat, first guess at the structure, which DFT may not use (20 atoms): 8 s on 4 vCPUs (AMD EPYC).", "The learned potential PET-OMat, screening and relaxations of candidate slabs, 3 runs (at most 128 atoms): from 1.8 min (1 face) to 6.0 min (14 faces) on 16 vCPUs, summing to 9.8 min.", "r²SCAN+rVV10 relaxation in a fixed cell, 6 runs (cell with vacuum): from 20 s (20 atoms, 9 k-points, 10 steps) to 97 s (40 atoms, 6 k-points, 6 steps) on 16 vCPUs (Intel Xeon), summing to 4.3 min.", "r²SCAN+rVV10 single point, 6 runs: from 18 s (20 atoms, 4 k-points, cell with vacuum) to 46 s (40 atoms, 2 k-points, cell with vacuum) on 4 vCPUs (Intel Xeon), summing to 3.4 min.", "r²SCAN+rVV10 single point, 6 runs (cell with vacuum): from 9 s (40 atoms, 2 k-points) to 41 s (60 atoms, 6 k-points) on 16 vCPUs, summing to 2.7 min.", "r²SCAN+rVV10 single point with band energies, 3 runs (cell with vacuum): from 23 s (40 atoms, 9 k-points, bands at 8 k-points) to 90 s (60 atoms, 6 k-points, bands at 17 k-points) on 16 vCPUs (Intel Xeon), summing to 2.8 min.", "r²SCAN+rVV10 single point with band energies, 2 runs (20 atoms, bands at 1 k-point): 15 s (12 k-points) and 22 s (18 k-points) on 4 vCPUs (Intel Xeon).", "HSE06 single point with band energies (20 atoms, 12 k-points, bands at 1 k-point): 21 s on 16 vCPUs (Intel Xeon).", "HSE06 single point, 3 runs (cell with vacuum): from 37 s (20 atoms, 4 k-points) to 66 s (40 atoms, 2 k-points) on 16 vCPUs (Intel Xeon), summing to 2.4 min.", "Together these used 6.2 vCPU-hours.", "These runs were for 3 cuts of its faces together."]}}